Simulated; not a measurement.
{"formula": "BiSI", "space_group": "P2_1/m", "property": "refractive index and optical absorption", "method": {"name": "r²SCAN with spin–orbit coupling, by independent particles, with the shift that would give HSE06's gap without the coupling, and without excitons, local fields or phonons", "program": "dft", "known_error": "In our tests it missed 15 measured gaps of compounds of Tl, Pb or Bi by 0.4 eV on average, mostly too low, and eight refractive indices were 4% too high."}, "notes": ["Each transition is smeared by 0.1 eV, which limits how well an onset is placed.", "Local fields would lower the index and the absorption most for light polarised perpendicular to its layers. In our tests on four layered semiconductors, that index less the one within the layers was 0.2 to 0.6 too high, so a large birefringence may be half the real one, and a small one many times too small or of the wrong sign.", "The remaining notes are on the crystal's structure and ground state.", "Without spin–orbit coupling, the gap in r²SCAN+rVV10 of a compound of Pb, Bi or Po can be far wider than the real one, as it is in PbTe and Bi₂Te₃.", "With spin–orbit coupling a gap in r²SCAN+rVV10 is usually too narrow, so it needn't be nearer the real one than the gap without."], "structure": {"cell": {"a": 7.41, "b": 4.157, "c": 6.785, "beta": 93.94}, "sites": [["Bi", "2e", 0.2188, 0.25, 0.0166], ["S", "2e", 0.9185, 0.25, 0.7777], ["I", "2e", 0.6149, 0.25, 0.2859]], "relaxed_in": "r²SCAN+rVV10", "starting_structure": "a calculated one from the Open Quantum Materials Database"}, "values": {"refractive_index_at_long_wavelengths": 3.0, "electronic_permittivity": 9.01, "refractive_index_at_589_nm": 3.55, "refractive_index_at_589_nm_by_polarisation": {"at 35° from c": 3.17, "at 32° from a": 3.63, "along b": 3.83}, "birefringence_at_long_wavelengths": 0.382, "birefringence_at_589_nm": 0.659, "abbe_number": null, "onset_of_direct_absorption_at_1_per_μm_eV": 1.56, "onset_above_band_gap_eV": 0.21, "onset_of_direct_absorption_at_10_per_μm_eV": 1.89, "direct_absorption_at_589_nm_per_μm": 18, "efficiency_of_an_ideal_solar_cell_0.5_μm_thick_by_direct_absorption_percent": 25.8}, "ground_state": {"method": "r²SCAN+rVV10", "program": "dft", "energy_above_hull_meV_per_atom": 33, "magnetic_order": "none"}, "notes_on_the_results": {"notes": ["Every transition is moved up by 0.33 eV, which without the coupling would make the least direct gap 2.40 eV, as in HSE06. The coupling narrows r²SCAN's least direct gap by 0.87 eV, to 1.20 eV, which the shift makes 1.53 eV. It narrows r²SCAN's band gap by 0.78 eV, and the same change turns the 2.13 eV in HSE06 into 1.35 eV.", "Some polarisation reaches 1 per μm at 1.53 eV, and at 1.75 eV all of them do, a spread of 0.22 eV. The first polarisation lies along b and the last at 18° from c, 90° apart.", "Up to 9 eV, the mean ε₂, smoothed by 0.1 eV, has a peak of 12 at 3.6 eV.", "Light of 589 nm lies above the direct gap, so the index there is the real part of a complex one, which we haven't tested and which can change fast with the wavelength. The mean index doesn't rise from 656 nm to 486, where it is 3.82 and 3.30, so it has no Abbe number.", "Sunlight (AM1.5G) offers 34.5 mA/cm² above the band gap of 1.35 eV, of which a film 500 nm thick on a mirror, with no reflection at its front, absorbs 26.6 by direct transitions. With only the radiative loss of a perfect absorber with that gap, a film's efficiency would be 25.8%.", "Without the coupling, by the same functional and shift, absorption would reach 1 per μm at 2.51 eV, which is 0.38 eV above its band gap of 2.13 eV; the spread between polarisations would be 0.29 eV; the index at 589 nm would be 3.18; a film's efficiency would be 10.6%.", "The remaining notes are on the crystal's structure and ground state.", "The crystal lies 33 meV per atom above another structure of this formula, a measured one (COD 1535800) in space group Pnma."]}, "run_times": {"this_property": ["r²SCAN single point, 2 runs (6 atoms): 9 s (48 k-points) and 18 s (180 k-points) on 4 vCPUs (Intel Xeon).", "r²SCAN single point with band energies, 2 runs (6 atoms, 48 k-points): 17 s (bands at 39 k-points) and 23 s (bands at 102 k-points) on 4 vCPUs (Intel Xeon).", "HSE06 single point with band energies (6 atoms, 48 k-points, bands at 4 k-points): 20 s on 16 vCPUs (Intel Xeon).", "r²SCAN+SOC single point with band energies (6 atoms, 48 k-points, with a search for the band edges over many further k-points): 14 s on 16 vCPUs (Intel Xeon).", "r²SCAN+SOC single point with independent-particle optics (6 atoms, 105 k-points, 2,835-point k-mesh for the optics, 150 bands): 7.8 min on 16 vCPUs (Intel Xeon).", "r²SCAN single point with independent-particle optics (6 atoms, 105 k-points, 2,835-point k-mesh for the optics, 75 bands): 30 s on 16 vCPUs (AMD EPYC).", "r²SCAN single point with independent-particle optics (6 atoms, 80 k-points, 20-point k-mesh for the optics, 75 bands, k·p interpolation between the k-points): 56 s on 4 vCPUs (Intel Xeon).", "Together these used 2.5 vCPU-hours."]}}